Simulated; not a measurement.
{"formula": "Tl2CoBr4", "space_group": "P2_1/m", "property": "altermagnetism and spin splitting", "method": {"name": "r²SCAN+U+rVV10 (U = 2.3 eV on Co)", "program": "dft", "known_error": "Its classing of a given order agreed with a second analysis for all 137 antiferromagnets in our tests, so it is as sure as the calculated order and structure."}, "notes": ["These values belong to the calculated collinear order, which may well not be the real one, and another order would have others.", "In the calculated order, spins are opposed in half of the Co–Co pairs at 5.95 Å and in half at 6.27 Å. The real crystal's pattern can be another.", "The values leave out spin–orbit coupling.", "The remaining notes are on the crystal's structure and ground state.", "In our tests on five chlorides and bromides, the gap in r²SCAN with a U was up to 1.5 eV too narrow.", "r²SCAN+U+rVV10 can choose the wrong magnetic order, or give one to a crystal that really has none."], "structure": {"cell": {"a": 6.924, "b": 7.269, "c": 9.39, "beta": 109.81}, "sites": [["Tl", "2e", 0.1972, 0.25, 0.0361], ["Tl", "2e", 0.2923, 0.25, 0.585], ["Co", "2e", 0.7993, 0.25, 0.2159], ["Br", "2e", 0.5697, 0.25, 0.3579], ["Br", "2e", 0.6254, 0.25, 0.9449], ["Br", "4f", -0.0288, 0.4921, 0.7147]], "relaxed_in": "r²SCAN+U+rVV10 (U = 2.3 eV on Co)", "starting_structure": "a calculated one, made by putting other elements into a structure from the Materials Project or the Crystallography Open Database and relaxing it with the learned potential PET-OMat"}, "values": {"is_altermagnet": false, "largest_spin_moment_within_a_sphere_μB": 2.58}, "ground_state": {"method": "r²SCAN+U+rVV10", "program": "dft", "energy_above_hull_meV_per_atom": 6, "magnetic_order": "antiferromagnetic"}, "notes_on_the_results": {"notes": ["It isn't an altermagnet, since a translation takes one spin's atoms to the other's, which makes the two spins' bands the same at every k-point. None of the orders that were searched is one."]}}